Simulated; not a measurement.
{"formula": "Mn2CoNi2PtAl2", "space_group": "P-4m2", "property": "relaxed structure and formation energy", "method": {"name": "r²SCAN", "program": "dft", "known_error": "On magnetic metals in our tests, it missed measured formation enthalpies by 0.08 eV per atom and volumes by 2% on average. Its competing phases and elements may have used any of our builds. Put on one zero, their energies agreed within 0.13 meV per atom in nine of ten, but about one magnetic run in fifty ended in another state."}, "notes": ["The values with spin–orbit coupling rest on a further run, with no atom moved and the spins started along c. All the others leave it out.", "The hull is built from a list of measured and predicted phases of these elements, in the same method. Most of those were relaxed by a learned potential and then loosely by DFT, which in a few left the potential's cell as it was.", "In our tests the cohesive energies of 22 transition metals missed by 0.4 eV per atom on average, and a compound carries its elements' errors in proportion.", "The states at the Fermi level are averaged over about 0.1 eV.", "A label such as Ni1 counts that element's sites, in the structure's order.", "Our list of phases has no other structure of this formula, so none was compared.", "r²SCAN puts the magnetic metals Cr, Fe and Co too low in energy beside many of their compounds, so one that has been made can seem unstable, most of all where that element is among its competing phases. In our tests, the formation energies of CoSb, Co₂P, Zr₂Co, HfCo₂, FeGe, FeSi and Cr₃Si lay about 0.1 to 0.2 eV per atom above measured ones, but those of Pt's alloys with Cr or Fe (CrPt₃, FePt, FePt₃ and Fe₃Pt) lay about as far below.", "r²SCAN can give a metal moments that are too large, or that the real one lacks, and can choose the wrong order."], "structure": {"cell": {"a": 4.088, "c": 6.059}, "sites": [["Mn", "2g", 0, 0.5, 0.2332], ["Co", "1a", 0, 0, 0], ["Ni", "1b", 0.5, 0.5, 0], ["Ni", "1d", 0, 0, 0.5], ["Pt", "1c", 0.5, 0.5, 0.5], ["Al", "2g", 0, 0.5, 0.7611]], "relaxed_in": "r²SCAN", "before_relaxation": {"source": "a calculated one from the Open Quantum Materials Database", "space_group": "P-4m2", "cell": {"a": 4.08, "c": 6.07}, "sites": [["Mn", "2g", 0, 0.5, 0.2333], ["Co", "1a", 0, 0, 0], ["Ni", "1b", 0.5, 0.5, 0], ["Ni", "1d", 0, 0, 0.5], ["Pt", "1c", 0.5, 0.5, 0.5], ["Al", "2g", 0, 0.5, 0.7592]]}}, "values": {"formation_energy_eV_per_atom": -0.603, "energy_above_hull_meV_per_atom": 6, "cohesive_energy_eV_per_atom": 4.77, "band_gap_eV": 0.0, "states_at_fermi_level_per_eV_per_atom": 0.26, "unenhanced_sommerfeld_coefficient_mJ_per_K2_per_mol_of_atoms": 0.61, "density_g_per_cm3": 8.78, "volume_Å3_per_atom": 12.66, "magnetic_order": "ferromagnetic", "kind_of_order_is_decided_in_this_method": true, "net_moment_μB_per_formula_unit": 10.26, "formation_energy_with_spin_orbit_eV_per_atom": -0.598, "band_gap_with_spin_orbit_eV": 0.0, "states_at_fermi_level_with_spin_orbit_per_eV_per_atom": 0.27, "dimensions_of_bonding": 3, "is_polar": false, "nearest_neighbours_Å": {"Mn–Co": 2.48, "Mn–Ni": 2.48, "Co–Al": 2.5, "Ni–Al": 2.5, "Pt–Al": 2.58}, "neighbours": {"Mn": "2 Co at 2.48 Å, 4 Ni (2 at 2.48 and 2 at 2.61 Å), 2 Pt at 2.61 Å and 5 Al (1 at 2.86 and 4 at 2.89 Å)", "Co": "4 Mn at 2.48 Å, 4 Al at 2.50 Å and 4 Ni at 2.89 Å", "Ni1": "4 Mn at 2.48 Å, 4 Al at 2.50 Å and 4 Co at 2.89 Å", "Ni2": "4 Al at 2.58 Å, 4 Mn at 2.61 Å and 4 Pt at 2.89 Å", "Pt": "4 Al at 2.58 Å, 4 Mn at 2.61 Å and 4 Ni at 2.89 Å", "Al": "2 Co at 2.50 Å, 4 Ni (2 at 2.50 and 2 at 2.58 Å), 2 Pt at 2.58 Å and 5 Mn (1 at 2.86 and 4 at 2.89 Å)"}, "lowest_mixture_of_other_formulas": [{"formula": "MnCoNiAl", "space_group": "F-43m", "share_of_atoms": 0.5, "formation_energy_eV_per_atom": -0.499, "structure_is_from": "OQMD"}, {"formula": "Ni2MnAl", "space_group": "I4/mmm", "share_of_atoms": 0.25, "formation_energy_eV_per_atom": -0.505, "structure_is_by_analogy": true}, {"formula": "PtAl", "space_group": "P2_13", "share_of_atoms": 0.125, "formation_energy_eV_per_atom": -1.11, "structure_is_from": "the Materials Project"}, {"formula": "MnPt", "space_group": "P4/mmm", "share_of_atoms": 0.125, "formation_energy_eV_per_atom": -0.76, "structure_is_by_analogy": true}], "energy_above_that_mixture_meV_per_atom": 6}, "notes_on_the_results": {"notes": ["DFT reaches this structure both by itself and after a learned potential has taken the relaxation's first steps. No distortion of lower symmetry was looked for, except any that an order of spins or orbitals brings, so the crystal may be unstable against one.", "The formation energy is relative to antiferromagnetic δ-Mn (lower in r²SCAN than its usual form), ferromagnetic fcc Co (lower in r²SCAN than its usual form), ferromagnetic fcc Ni, fcc Pt and fcc Al."]}, "run_times": {"relaxation_and_ground_state": ["The learned potential PET-OMat, first guess at the structure, which DFT may not use (8 atoms): 16 s on 4 vCPUs (AMD EPYC).", "r²SCAN single point, 9 runs (8 atoms, spin-polarised): from 10 s (100 k-points) to 36 s (864 k-points) on 4 vCPUs (AMD EPYC), summing to 2.9 min.", "r²SCAN single point, 8 runs (16 atoms, spin-polarised): from 12 s to 29 s (both of those: 256 k-points, light settings) on 16 vCPUs (AMD EPYC), summing to 3.1 min.", "r²SCAN relaxation, 4 runs (spin-polarised): from 8 s (8 atoms, 384 k-points, 2 steps) to 38 s (16 atoms, 192 k-points, 6 steps) on 16 vCPUs (AMD EPYC), summing to 94 s.", "r²SCAN relaxation (8 atoms, 150 k-points, spin-polarised, 5 steps): 24 s on 4 vCPUs (AMD EPYC).", "r²SCAN single point with band energies (8 atoms, 864 k-points, bands at 209 k-points, spin-polarised): 19 s on 16 vCPUs (AMD EPYC).", "r²SCAN single point with density of states (8 atoms, 245 k-points, 1,960-point k-mesh for the density of states, spin-polarised): 16 s on 16 vCPUs (AMD EPYC).", "r²SCAN+SOC single point with density of states (8 atoms, 245 k-points, 1,960-point k-mesh for the density of states): 28 s on 16 vCPUs (AMD EPYC).", "Together these used 1.8 vCPU-hours."]}}